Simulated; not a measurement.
{"formula": "AcBiSnO6", "space_group": "P-31c", "property": "Bader charges", "method": {"name": "r²SCAN, with Bader's analysis of the density", "program": "our DFT code", "known_error": "In our tests on over 100 crystals, our DFT code's and VASP's mean charges of an element differed by 0.01 e in the median, and by about 0.3 e at most, in perchlorates, where our DFT code's match a calculation with all the electrons."}, "notes": ["A Bader charge is not an oxidation state: in a salt it's usually smaller, and in an alloy it also counts how the atoms share the space.", "Our own script averages the atoms' charges, and gives any maximum of the density on a bond between two like atoms of a non-metal or metalloid to those atoms.", "The values leave out spin–orbit coupling.", "The remaining notes are on the crystal's structure and ground state.", "The gap of an oxide of Zn, Cd, In or tetravalent Sn in r²SCAN is often half the real one."], "structure": {"cell": {"a": 5.493, "c": 10.813}, "sites": [["Bi", "2c", "1/3", "2/3", 0.25], ["Ac", "2b", 0, 0, 0], ["Sn", "2d", "2/3", "1/3", 0.25], ["O", "12i", 0.0044, 0.3721, 0.6429]], "relaxed_in": "r²SCAN", "starting_structure": "a calculated one from the Alexandria database"}, "values": {"mean_charges_e": {"Bi": 2.6, "Ac": 2.43, "Sn": 2.55, "O": -1.26}, "mean_basin_volumes_Å3": {"Bi": 12.6, "Ac": 23.1, "Sn": 10.0, "O": 15.9}}, "ground_state": {"method": "r²SCAN", "program": "our DFT code", "energy_above_hull_meV_per_atom": 0, "magnetic_order": "none"}, "run_times": {"this_property": ["Our DFT code, r²SCAN single point with Bader charges (18 atoms, 196 k-points): 36 s on 4 vCPUs (Intel Xeon)."]}}